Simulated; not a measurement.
{"formula": "V2Co2Pd", "space_group": "P4/mbm", "property": "magnetic ground state among collinear orders", "method": {"name": "r²SCAN", "program": "dft", "known_error": "On metals of V to Ni other than oxides and halides in our tests, it told rightly whether a magnet has a net moment or is an antiferromagnet in 82 of 96, made strong magnets' net moments 14% too large on average, and gave moments to 13 of 22 that have no magnetic order. Its competing phases and elements may have used any of our builds. Put on one zero, their energies agreed within 0.13 meV per atom in nine of ten, but about one magnetic run in fifty ended in another state."}, "notes": ["The moments are spins alone, and a site's is that within a sphere whose radius is about 0.4 of its atom's shortest bond.", "r²SCAN puts the magnetic metals Cr, Fe and Co too low in energy beside many of their compounds, so one that has been made can seem unstable, most of all where that element is among its competing phases.", "Plain r²SCAN's moments in the antiferromagnetic metals that we tested were about right where the measured ones are large, but 1 to 2 μB too high where those are about 2 μB or less. Plain r²SCAN also gives moments, small or large, to many metals that have no magnetic order."], "caution": "Some of these results are doubtful; see the notes after them.", "values": {"magnetic_order": "antiferromagnetic", "kind_of_order_is_decided_in_this_method": true, "net_moment_μB_per_formula_unit": 0.0, "site_moments_μB": {"V": [0.06, -0.06], "Co": [0.7, -0.7]}, "list_of_orders": [{"order": "Co opposed to V (spins opposed in all of the Co–V pairs at 2.35 Å, all at 2.44 Å, none of the Co–Co pairs at 2.73 Å, none at 3.69 Å, none at 3.71 Å and all of the Co–V pairs at 4.95 Å) (0.5 μB on V)", "energy_meV_per_magnetic_atom": 0}, {"order": "the ground state's order (spins opposed in none of the Co–Co pairs at 2.73 Å, none at 3.69 Å and all at 3.71 Å)", "energy_meV_per_magnetic_atom": 0.2}, {"order": "spins opposed in all of the Co–V pairs at 2.35 Å, 2/3 at 2.44 Å, none of the Co–Co pairs at 2.73 Å, half at 3.69 Å, half at 3.71 Å and 2/3 of the Co–V pairs at 4.95 Å (0.4 μB on only 3/4 of the V)", "energy_meV_per_magnetic_atom": 1.2}]}, "structure": {"cell": {"a": 6.694, "c": 2.738}, "sites": [["V", "4g", 0.1675, 0.6675, 0], ["Co", "4h", 0.3686, 0.8686, 0.5], ["Pd", "2b", 0, 0, 0.5]], "relaxed_in": "r²SCAN", "starting_structure": "a calculated one from the Alexandria database"}, "ground_state": {"method": "r²SCAN", "program": "dft", "energy_above_hull_meV_per_atom": 91}, "notes_on_the_results": {"notes": ["By their coarse meshes of k-points, the list's energies can be several meV off.", "Spins are parallel out to 2.74 Å, and opposed in 2/3 of the Co–Co pairs at 3.70 Å and in all at 4.61 Å. The spins form (100) layers 1.6 to 1.8 Å apart, two up and two down.", "This is the lowest state found from 47 collinear starts. The list's distances and energies, per Co, are from rougher runs with fewer k-points, on the structure relaxed from parallel spins. With the two compared states relaxed and with the full k-points, this state lies 0.5 meV per Co below the state that parallel spins led to. The order that is lowest in the list ends 0.5 meV per Co above this one. Some spins of a parallel start turned over by themselves, so there is no relaxed parallel state to compare with. The list leaves out further states, from +4.0 up."]}}